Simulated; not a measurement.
{"formula": "Ag3Au8Al2", "space_group": "P2/m", "property": "Bader charges", "method": {"name": "r²SCAN, with Bader's analysis of the density", "program": "our DFT code", "known_error": "In our tests on over 100 crystals, our DFT code's and VASP's mean charges of an element differed by 0.01 e in the median, and by about 0.3 e at most, in perchlorates, where our DFT code's match a calculation with all the electrons."}, "notes": ["A Bader charge is not an oxidation state: in a salt it's usually smaller, and in an alloy it also counts how the atoms share the space.", "Our own script averages the atoms' charges, and gives any maximum of the density on a bond between two like atoms of a non-metal or metalloid to those atoms.", "Electrons between the atoms, as in an electride, count as an atom's unless the density has a maximum there.", "The values leave out spin–orbit coupling."], "structure": {"cell": {"a": 7.524, "b": 4.239, "c": 8.397, "beta": 116.45}, "sites": [["Ag", "1a", 0, 0, 0], ["Ag", "2n", 0.2943, 0.5, 0.9995], ["Au", "2m", 0.1355, 0, 0.7382], ["Au", "2m", 0.3978, 0, 0.2599], ["Au", "2n", 0.137, 0.5, 0.2729], ["Au", "2n", 0.3369, 0.5, 0.6739], ["Al", "2m", 0.2388, 0, 0.4755]], "relaxed_in": "r²SCAN", "starting_structure": "a calculated one from the Alexandria database"}, "values": {"mean_charges_e": {"Ag": 0.21, "Au": -0.6, "Al": 2.08}, "mean_basin_volumes_Å3": {"Ag": 17.3, "Au": 22.1, "Al": 5.7}}, "ground_state": {"method": "r²SCAN", "program": "our DFT code", "energy_above_hull_meV_per_atom": 43, "magnetic_order": "none"}, "notes_on_the_results": {"notes": ["The remaining notes are on the crystal's structure and ground state.", "The crystal's structure is within 0.1 Å of space group Cmmm."]}, "run_times": {"this_property": ["Our DFT code, r²SCAN single point with Bader charges (13 atoms, 360 k-points): 12 s on 16 vCPUs (AMD EPYC)."]}}